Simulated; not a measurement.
{"formula": "CsHgTe2", "space_group": "Cccm", "property": "electric field gradients and quadrupole couplings", "method": {"name": "r²SCAN+rVV10", "program": "dft", "known_error": "These runs use's own PAW data, which differ from the ground state's."}, "notes": ["The gradients are for atoms at rest. Vzz is the tensor's principal value of largest size. A coupling is the size of eQVzz/h, for the isotope's tabulated quadrupole moment Q (Stone, IAEA, INDC(NDS)-0833, 2021).", "Spin–orbit coupling is left out, which can move the gradients at and beside Hg and Te. In our tests it moved some heavy elements' by next to nothing, and Bi's in Bi₂Se₃ by over half.", "We haven't compared a gradient at Hg with measurement, so the known error doesn't cover it."], "caution": "Some of these results are doubtful; see the notes after them.", "structure": {"cell": {"a": 7.481, "b": 11.797, "c": 7.507}, "sites": [["Cs", "4e", 0.25, 0.25, 0], ["Hg", "4a", 0, 0, 0.25], ["Te", "8l", 0.221, 0.8822, 0]], "relaxed_in": "r²SCAN+rVV10", "starting_structure": "a calculated one from the Alexandria database"}, "values": {"sites": {"Cs": {"Vzz_1e21_V_per_m2": -5.31, "asymmetry": 0.12, "isotope": "133Cs", "quadrupole_coupling_size_MHz": 0.44, "highest_NQR_line_MHz": 0.094}, "Hg": {"Vzz_1e21_V_per_m2": -6.44, "asymmetry": 0.54, "Vzz_axis": "along c", "isotope": "201Hg", "quadrupole_coupling_size_MHz": 60.3, "highest_NQR_line_MHz": 31.5}, "Te": {"Vzz_1e21_V_per_m2": 48.0, "asymmetry": 0.91}}}, "ground_state": {"method": "r²SCAN+rVV10", "program": "dft", "energy_above_hull_meV_per_atom": 110, "magnetic_order": "none"}, "notes_on_the_results": {"notes": ["At Cs and Te, a coarser mesh of k-points may change the gradient by up to a quarter, or by 0.04 × 10²¹ V/m² where it is small.", "Where the asymmetry is near 1, Vzz's sign and axis say little.", "The remaining notes are on the crystal's structure and ground state.", "The crystal's relaxation moved far from the starting structure."]}, "run_times": {"this_property": ["r²SCAN+rVV10 single point with electric field gradients (8 atoms, 1,296 k-points): 2.1 min on 4 vCPUs (Intel Xeon).", "r²SCAN+rVV10 single point with electric field gradients on a coarser k-mesh as a check (8 atoms, 576 k-points): 1.8 min on 4 vCPUs (Intel Xeon).", "Together these used 16 vCPU-minutes."]}}